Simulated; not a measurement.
{"defect": "a dangling bond on Si, backed by three O", "passivant": "NH₂", "place": "3.6 Å into the amorphous SiO₂ from interface 2, strained Si₀.₇₅Ge₀.₂₅(001) under SiO₂", "stack": "SiO₂ on strained Si₀.₇₅Ge₀.₂₅(001)", "series": ["one dangling bond's passivants (at H113, a dangling bond on Si, backed by three O) in a stack of SiO₂ on strained Si₀.₇₅Ge₀.₂₅(001), by the passivant", "NH₂ on the dangling bonds in a stack of SiO₂ on strained Si₀.₇₅Ge₀.₂₅(001)", "NH₂, at the dangling bond that H113 leaves in a stack of SiO₂ on Si(001) (model 3), and in stacks of the same bonding, by the channel's share of Ge"], "model": "The clean cell has 208 atoms and is 10.9 × 10.9 Å in the plane. It repeats 18 Å of Si₀.₇₅Ge₀.₂₅ and 12 Å of amorphous SiO₂, with no vacuum. In the plane the Si₀.₇₅Ge₀.₂₅ has r²SCAN's lattice constant of Si (a = 5.444 Å). The alloy is ordered, but its atoms that bond to the film's anions are all Si, and so are those that bear H. Its band edges are those of a 16-atom cell of another order, which in r²SCAN lay within 0.06 eV (about 10% of the gap) of the mean of six random 64-atom ones. The film is one small, fully bonded network of about 2.2 g/cm³, which stands in for the glass. The channel's atoms with one, two and three bonds to O number 2, 5 and 2 at interface 1, and 2, 5 and 0 at interface 2. The cell has the bonds of a model of SiO₂ on Si(001). That is one of 48 networks that were annealed by switching bonds under a model of springs, with six H atoms on chosen sorts of site. The learned potential PET-MAD relaxed the lowest, and r²SCAN chose among eight for a low energy, a clean gap, a small field in the channel and a usual density. The cell was aged until 47 anneals and pushes with PET-MAD proposed nothing that r²SCAN put 0.01 eV lower. r²SCAN then relaxed its atoms and its period. A real interface has many local structures, and this is only one. The disorder of so small a cell leaves a built-in field of about 0.5 V/nm in the film, in HSE06, which shifts its levels with depth. The alloy's order has two planes of pure Si and two of half Ge in turn, which a trend with depth will follow. The three planes beside interface 2 have no Ge.", "method": "Plane-wave PAW DFT in our DFT code, with waves that fade out about a cutoff of 510 eV and end at 561, the one k-point (¼, ¼, ¼) and 0.01 eV of Gaussian smearing. The meta-GGA r²SCAN and the screened hybrid HSE06 each relaxed all the atoms, at a fixed lattice. The learned potential PET-MAD, which knows no charge, relaxed 12 starts of the bare defect and 60 with the passivant, and proposed their forms. Rough neutral single points, and then the relaxed states' orbitals, suggested which charges could be stable with the Fermi level between about -1.6 and 2.5 eV on HSE06's scale below. No charge past ±4 was tried, nor past ±2 in a cell that differs from the clean one only by an O atom or an added H. r²SCAN relaxed the likeliest forms, and any that were built by rule, with the charge +1, 0 or −1 when bare and 0 with the passivant. In each charge that the passivated one held, it also relaxed any new form among the lowest two that another learned potential found from those forms and 32 or more distortions. For the passivated defect that search had two rounds, whose starts and forms are counted together, repeats included. The second had more and other distortions, and handed up to twice as many forms to r²SCAN. HSE06 relaxed the lowest of them, and further starts. Each charge's lowest state was then solved again with a free spin and a search for lower electronic states. A charge counts only if it stays at the defect, and its periodic images are removed by this study's own solution of Komsa and Pasquarello's model for layered dielectrics. The single points are only of the charges that HSE06 holds. So small a cell can't show a shallow level. A layer's band edges are calculated apart, in the same functional on a k-mesh, and lined up by the potential at its inner atoms. They are the bulk material's, and lack a thin layer's confinement, though a monolayer's are those of the lone sheet. A crystal's have r²SCAN's shift from spin–orbit coupling, which nothing else has, and a glass's lie in the tails of its bands. No energy has vibrations or temperature.", "known_errors": "Against 10 measured activation energies of H₂'s reaction with dangling bonds and of the H's loss, with zero-point terms, HSE06 was 0.35 eV off on average (16% of their size). That missed our marks, but beat predicting no change between like cases. The others' mean misses were: HISS 0.36 eV (17%), r²SCAN 0.39 eV (18%). At the Si and Ge of a channel, its barriers counted from H₂ in the gas were on average 0.33 eV too low (21%), and its energies to free an H atom 0.48 eV too high (18%). Some of the measured barriers count from H₂ dissolved in the oxide, which could move that first error by 0.1 eV (6%) either way. Those are all in Si, SiGe, SiC or SiO₂, and no other material's, passivant's or step's energy was checked. r²SCAN's anharmonic X–H stretches were on average 2.6% from 12 measured ones, some of them on free surfaces. That failed our check, as it did no better between like cases than predicting no change. Against 10 measured levels of dangling bonds at Si and SiC under SiO₂, HSE06 was 0.58 eV off on average (28% of the gap). That failed our check, as it did no better between like cases than predicting no change. On Si its +1/0 levels were on average 0.31 eV too low (28%), and its 0/−1 levels 0.13 eV too high (12%). On SiC those of a C adatom over a second-layer C, which may not be the measured centre, were 2.01 eV too high (62%). Against 46 measured levels of main-group defects in bulk crystals, placed in the middle of such stacks' channels, HSE06 gave a value for 43, and was 0.13 eV off on average (7% of the gap). That missed our marks, but beat predicting no change between like cases. Against 24 measured levels of transition metals placed likewise, HSE06 was 0.18 eV off on average (13% of the gap). That passed our check. Against 9 measured levels in insulators, which are less surely assigned, HSE06 gave a value for 7, and was 0.54 eV off on average (8% of the insulator's calculated gap), mostly too low. That missed our marks, but beat predicting no change between like cases. Against 36 measured valence offsets at insulators, HSE06 was 0.73 eV off on average (36% of their size), mostly too low. That missed our marks, but beat predicting no change between like cases. HSE06's isotropic hyperfine couplings were a median of 22% from 9 measured ones. That missed our marks, but beat predicting no change between like cases. A 4×4 k-mesh moved r²SCAN's formation energies of seven defects by up to 0.03 eV (about 1%) in a stack on Si that is 12 Å wide, and a Si vacancy's by 0.18 eV (about 5%) in one of 11 Å. The search for forms had one round unless the method says two, and it can miss a lower one, above all in a glass. After one round, a harder search put some charge over 0.1 eV lower in r²SCAN in 18 of 70 random defects, by 0.55 eV on average (19% of those formation energies) and up to 1.3. After two, a third round did so in 8 of 50 others, by 0.47 eV on average (23% of those formation energies) and up to 1.0. A state with fewer than two unpaired electrons had our DFT code's light search for lower electronic states, and its standard one lowered none of 180 such states. In 139 defects, VASP's r²SCAN levels on the same structures differed by 0.02 eV on average (0.8% of the first layer's HSE06 gap). In 73 cases drawn at random, a wider search from another seed found a passivated form over 0.1 eV lower in r²SCAN for 21, by up to 3.44 eV (74% of its binding energy). In 69 cases, VASP's r²SCAN binding energy on the same structures differed by 0.03 eV on average (0.5%).", "notes": ["The stack was built round an H atom at this site, so a larger passivant may have less room than one that was there as the insulator grew.", "In each charge the search preferred forms in which the passivant stays as a cap on that atom. One with other bonds can be lower.", "Bare: In r²SCAN the search found a lower electronic state for charge −1, whose energy is given without a relaxation of its own.", "Bare: In charge 0 the atoms ended in different forms in HSE06 and r²SCAN, so part of their difference is one of structure.", "Bare: The defect may have further levels in its own layer's wider gap, since a charge whose orbital lies in the bands of Si₀.₇₅Ge₀.₂₅ can't be kept on it here.", "Bare: At a level outside the gap of Si₀.₇₅Ge₀.₂₅, one of the two charges would in time give its carrier to those bands. It stays at the defect here, since this thin cell's gap is wider or its own atoms hold it.", "With the passivant: No other charge was run, as no form had an orbital at the defect that could take one in that range. This cell can't show a shallow level.", "With the passivant: The defect may have further levels in its own layer's wider gap, since a charge whose orbital lies in the bands of Si₀.₇₅Ge₀.₂₅ can't be kept on it here."], "conventions": "Edges, levels and orbitals count from each functional's own valence edge of Si₀.₇₅Ge₀.₂₅, where that layer comes nearest to the bare defect. A built-in field makes that edge vary with depth, which moves any energy that changes the charge. A binding energy is what it takes to remove the passivant, and a reaction energy is negative where passivation gives energy off. An energy at an edge or at mid-gap has the Fermi level there in Si₀.₇₅Ge₀.₂₅, and each defect in its lowest held charge. Atoms keep their numbers in the clean stack, added ones follow those, and z runs across the layers. Each near atom is at its periodic image nearest the defect, so a bond may cross the cell's edge. An IAO charge is an atom's charge in our DFT code's intrinsic atomic orbitals.", "band_edges_eV": {"HSE06": {"Si₀.₇₅Ge₀.₂₅": {"valence": 0.0, "conduction": 0.91}, "amorphous SiO₂": {"valence": -4.18, "conduction": 3.29}}, "HISS": {"Si₀.₇₅Ge₀.₂₅": {"valence": 0.0, "conduction": 1.17}, "amorphous SiO₂": {"valence": -4.69, "conduction": 3.85}}, "TASK": {"Si₀.₇₅Ge₀.₂₅": {"valence": 0.0, "conduction": 0.84}, "amorphous SiO₂": {"valence": -3.93, "conduction": 4.56}}, "r²SCAN": {"Si₀.₇₅Ge₀.₂₅": {"valence": 0.0, "conduction": 0.57}, "amorphous SiO₂": {"valence": -3.56, "conduction": 2.8}}, "G₀W₀ from HSE06, in the bulk crystal, on HSE06's scale, with no like correction to the defect's levels": {"known_error": "G₀W₀'s edges aren't shown to be better than the hybrids'. It has no vertex terms or vibrations, its gap of Si is 1.41 eV, or 26% over the 1.12 measured at room temperature, and a start from r²SCAN made seven crystals' gaps 6 to 15% narrower.", "Si₀.₇₅Ge₀.₂₅": {"valence": -0.55, "conduction": 0.63}}}, "binding_energy_eV": {"against a free NH₂ radical": {"with both in charge 0": {"HSE06": 4.97, "HISS": 5.08, "r²SCAN": 4.94}, "at the valence edge": {"HSE06": 4.97, "HISS": 5.07, "r²SCAN": 4.94}, "at mid-gap": {"HSE06": 4.97, "HISS": 5.08, "r²SCAN": 4.94}, "at the conduction edge": {"HSE06": 4.97, "HISS": 5.08, "r²SCAN": 4.94}}}, "reaction_energy_at_mid-gap_eV": {"exchanging atoms with N₂ molecules and H₂ molecules": {"HSE06": -3.49, "HISS": -3.73, "r²SCAN": -3.46}, "from NH₃, giving off 1/2 H₂": {"HSE06": -2.38, "HISS": -2.5, "r²SCAN": -2.47}}, "effect on the gap of Si₀.₇₅Ge₀.₂₅": {"bare, it is neutral across the gap; with the passivant, it is neutral across the gap": ["HSE06", "r²SCAN"], "bare, it has a deep level in the gap; with the passivant, it is neutral across the gap": ["HISS"]}, "lowest_held_charges_as_the_Fermi_level_rises_through_that_gap": {"bare": {"HSE06": ["0"], "HISS": ["+1", "0"], "TASK": ["0"], "r²SCAN": ["0"]}, "passivated": {"HSE06": ["0"], "HISS": ["0"], "r²SCAN": ["0"]}}, "charge_transition_levels_eV": {"bare": {"+1/0": {"HSE06": -0.17, "HISS": 0.01, "TASK": -0.55, "r²SCAN": -0.5}}, "passivated": "No deep level was found."}, "agreement_of_the_functionals": {"spread_of_the_binding_energy_at_mid-gap": "0.14 eV, or 3% of HSE06's binding energy", "all_give_the_reaction_with_the_elements_one_sign": true, "all_give_one_effect_on_the_gap": false}, "bare_at_mid-gap_in_HSE06": [{"charge": "0", "net_spin_moment_mu_B": 1, "atoms": [{"atom": "Si112", "bonds_angstrom": {"O195": 1.62, "O199": 1.626, "O151": 1.645}, "bond_angles_degrees": [105.6, 109.5, 112.3], "iao_charge": 1.4, "iao_charge_in_the_clean_stack": 1.59}], "largest_move_of_a_host_atom_angstrom": {"within 5 Å": 0.03, "beyond": 0.02}, "hirshfeld_spins": {"Si112": 0.7}, "hyperfine_couplings_MHz": [{"atom": "Si112", "isotope": "Si-29", "isotropic": -1169.2, "principal_values": [-1281.8, -1113.0, -1112.7]}, {"atom": "O199", "isotope": "O-17", "isotropic": -85.6, "principal_values": [-107.8, -75.2, -73.7]}, {"atom": "O195", "isotope": "O-17", "isotropic": -77.5, "principal_values": [-96.7, -68.5, -67.4]}, {"atom": "O151", "isotope": "O-17", "isotropic": -61.4, "principal_values": [-86.2, -49.5, -48.4]}], "localised_orbitals": [{"eV": -1.12, "spin": "up", "filling": 1.0, "share_on_the_near_atoms": 0.53, "largest_shares": {"Si112": 0.35, "O151": 0.06}}, {"eV": -1.08, "spin": "up", "filling": 1.0, "share_on_the_near_atoms": 0.4, "largest_shares": {"Si112": 0.26, "O151": 0.04, "O199": 0.04}}], "included_correction_for_periodic_images_eV": 0.0}], "passivated_in_HSE06": [{"charge": "0", "net_spin_moment_mu_B": 0, "atoms": [{"atom": "N209", "bonds_angstrom": {"H210": 1.005, "H211": 1.006, "Si112": 1.68}, "bond_angles_degrees": [112.2, 121.6, 121.7], "iao_charge": -1.0}, {"atom": "H210", "bonds_angstrom": {"N209": 1.005}, "iao_charge": 0.33}, {"atom": "H211", "bonds_angstrom": {"N209": 1.006}, "iao_charge": 0.32}, {"atom": "Si112", "bonds_angstrom": {"O195": 1.617, "O199": 1.623, "O151": 1.647, "N209": 1.68}, "bond_angles_degrees": [104.0, 108.1, 108.7, 109.3, 111.7, 115.1], "iao_charge": 1.78, "iao_charge_in_the_clean_stack": 1.59}], "new_bonds_angstrom": {"Si112–N209": 1.68, "N209–H210": 1.01, "N209–H211": 1.01}, "largest_move_of_a_host_atom_angstrom": {"within 5 Å": 0.1, "beyond": 0.05}, "localised_orbitals": [{"eV": -2.49, "spin": "both", "filling": 1.0, "share_on_the_near_atoms": 0.78, "largest_shares": {"N209": 0.52}}], "included_correction_for_periodic_images_eV": 0.0, "near_atoms_angstrom": {"N209": [-0.03, 0.16, -0.09], "H210": [0.39, 0.11, -1.0], "H211": [0.3, 0.94, 0.44], "Si112": [-0.67, -1.21, 0.65], "O199": [-1.67, -0.72, 1.83], "O195": [-1.44, -2.09, -0.46], "O151": [0.44, -2.25, 1.28], "O143": [2.66, -1.83, -0.02], "O178": [0.34, 2.87, 1.58], "Si130": [1.74, -2.98, 0.68], "O162": [-2.04, 2.97, 0.44], "O202": [2.56, 1.69, 2.03], "Si121": [-2.14, -2.6, -1.8], "Si129": [-2.64, 0.1, 2.82], "O145": [-2.0, -1.5, -2.97], "Si142": [-0.76, 3.83, 0.88], "H115": [-0.84, 3.49, -1.93], "Si133": [1.78, 3.08, 2.29], "O114": [-1.26, 3.06, -2.68], "O164": [1.28, -4.08, -0.42], "Si120": [3.36, 0.48, 2.76], "O148": [-0.06, 4.47, -0.42], "O158": [2.42, 2.75, -2.99]}}], "hydrogen's_vibrations_in_r²SCAN": {"charge": "0", "stretches_with_only_that_bond's_atoms_moving_per_cm": [{"bond": "N209–H211", "length_angstrom": 1.008, "with_H": {"harmonic": 3603, "anharmonic_fundamental": 3457}, "with_D": {"harmonic": 2633, "anharmonic_fundamental": 2555}}]}, "run_times": ["r²SCAN relaxation in our DFT code, 8 runs (207 to 208 atoms): 37 to 282 s each on 16 vCPUs (AMD EPYC).", "search of the defect's forms with the learned potential PET-MAD, 3 runs (207 to 210 atoms): 256 to 470 s each on 16 vCPUs (AMD EPYC, Intel Xeon).", "r²SCAN single point with a search for lower states in our DFT code, 4 runs (207 to 208 atoms): 97 to 563 s each on 16 vCPUs (AMD EPYC).", "r²SCAN rough single points on the proposed forms in our DFT code, 6 runs (207 to 210 atoms): 17 to 111 s each on 16 vCPUs (AMD EPYC, Intel Xeon 6975P-C, Intel Xeon Platinum 8259CL).", "HSE06 relaxation in our DFT code, 4 runs (207 to 208 atoms): 168 to 451 s each on 16 vCPUs (AMD EPYC).", "HSE06 single point with a search for lower states in our DFT code, 2 runs (208 to 210 atoms): 34 s each on one H100.", "HSE06 relaxation in our DFT code (207 atoms): 29 s on one H200.", "HSE06 single point with a search for lower states in our DFT code, 3 runs (207 atoms): 29 to 36 s each on one H200.", "HISS single point with a search for lower states in our DFT code, 4 runs (207 to 208 atoms): 42 to 62 s each on one H200.", "TASK single point with a search for lower states in our DFT code, 4 runs (207 to 208 atoms): 91 to 146 s each on 16 vCPUs (AMD EPYC).", "r²SCAN relaxation in our DFT code, 6 runs (210 atoms): 11 to 20 s each on one H100.", "relaxations with a learned potential, and not DFT, 2 runs (210 atoms): 3 to 8 s each on one shared H100.", "r²SCAN single point with a search for lower states in our DFT code (210 atoms): 11 s on one H100.", "HSE06 relaxation in our DFT code (210 atoms): 18 s on one H100.", "HISS single point with a search for lower states in our DFT code (210 atoms): 48 s on one H100.", "r²SCAN displacements of hydrogen in our DFT code (210 atoms): 300 s on 16 vCPUs (Intel Xeon 6975P-C)."]}